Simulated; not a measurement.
{"material": "Ti₃AlC₂ on SiGe(110)", "family": "metallic compounds on silicon and germanium", "design": {"semiconductor": "SiGe", "face": "(110)", "contact": "Ti3AlC2"}, "name": "Ti₃AlC₂ on SiGe(110)", "semiconductor": "SiGe", "semiconductor_face": "(110)", "contact": "Ti3AlC2", "contact_structure": "MAX phase", "contact_space_group": "P6_3/mmc", "spin": "none, so any magnetic order is left out", "terminating_element": null, "segregated_element": null, "method": "Periodic cells of alternating semiconductor and contact, each with two interfaces and its own orientation of the contact, which takes the strain. The learned potential PET-MAD chose each cell's endings and arrangement. Our DFT code then relaxed all but the semiconductor's middle in r²SCAN (PAW, 480 eV). A barrier joins r²SCAN's Fermi level to the bulk's HSE06 band edges through the electrostatic potential in that middle, with spin–orbit coupling in the valence edge. It and the interface energy are means of the cell's two interfaces. The interface energy is against the bulk semiconductor and the strained contact, whose strain energy is the learned potential's, at the chemical potentials given, which are in the middle of any range that is left free, and against the pure element for any added atoms. That with no reservoir has each cell at the potentials that favour it least, of those that the two crystals allow. A relaxation has settled once its forces are under 0.12 eV/Å and the next step promises under 0.03 eV, or once they are under 0.35 eV/Å and two steps have gained under 0.03 eV.", "check_against_measurements": {"summary": "This method failed its comparison with measurements on such contacts. Against published barriers of 12 compound contacts on Si and Ge, half of them sputtered nitrides and most with one reading, it was 0.30 eV off (root mean square). The difference between two contacts was 0.36 eV off, which is worse than the 0.26 eV of predicting none, and had the right sign in only 7 of 18 pairs that differ by 0.2 eV or more. Three of the nitrides, including the worst miss, had an amorphous layer at the interface, which the calculation lacks, but it fails without them too. SiGe and interface energies are unchecked. So these values are this method's, and aren't known to be a real contact's.", "properties": {}}, "notes": ["every interface is clean and at 0 K; the search lets the outer 3 to 4 Å of each crystal mix, which for a reactive metal can take up most or all of the contact, as that may be only 11 Å thick", "the search is short and can miss the lowest arrangement, and the barriers have no image lowering or band bending", "the k-mesh is shifted to leave out the zone's centre, so states at a band's very edge aren't sampled; a negative barrier means that the Fermi level lies in the band, and its size is rough", "VASP supplied the band edges' small steps from the k-mesh to the true extrema, and the spin–orbit shift", "SiGe is an ordered crystal, which stands for the alloy with equal parts"], "caution": "Some of these results are doubtful; see the notes after them.", "electron_barrier_eV": 0.49, "hole_barrier_eV": 0.54, "hse06_band_gap_eV": 1.03, "interface_energy_J_per_m2": -0.83, "interface_energy_with_no_reservoir_J_per_m2": 1.3, "values_are": "means over the cells", "cells_without_a_result": 0, "barrier_standard_error_eV": 0.08, "barrier_standard_error_is": "from the 0.14 eV by which such a contact's cells usually scatter", "chemical_potentials_against_the_elements_eV": {"Si": 0.01, "Ge": 0.01, "Ti": -0.61, "Al": -1.87, "C": -0.93}, "cells": [{"contact_face": "(0001)", "contact_strains_percent": [4.3, 2.2], "area_angstrom2": 87.0, "formula": "C40Al10Ge53Si53Ti62", "electron_barrier_eV": 0.6, "hole_barrier_eV": 0.44, "interface_energy_J_per_m2": -0.92, "k_mesh": [6, 2, 1], "largest_force_eV_per_angstrom": 0.103, "relaxation_settled": true, "thickest_mixed_layer_angstrom": 0.8, "contact_atoms": 112, "contact_atoms_over_3.6_angstrom_from_the_semiconductors": 78, "structure_from_the_learned_potential": {"lattice_angstrom": [[0.0, 5.545, 0.0], [-15.682, 0.0, 0.0], [-3.555, -0.284, 41.86]], "species": ["Ti", "Ti", "Ti", "Ti", "Ti", "Ti", "Ti", "Ti", "Ti", "Ti", "C", "C", "C", "C", "C", "C", "C", "C", "C", "C", "Ti", "Ti", "Ti", "Ti", "Ti", "Ti", "Ti", "Ti", "Ti", "Ti", "Si", "Si", "Ge", "Ge", "Si", "Si", "Ge", "Ge", "Si", "Ti", "Ge", "Si", "Si", "Si", "Si", "Ge", "Ge", "Ge", "Si", "Ge", "Ge", "Si", "Si", "Si", "Ge", "Ge", "Si", "Si", "Si", "Si", "Ge", "Ge", "Ge", "Ge", "Si", "Si", "Si", "Si", "Ge", "Ge", "Ge", "Ge", "Si", "Si", "Si", "Si", "Ge", "Ge", "Ge", "Ge", "Si", "Si", "Si", "Si", "Ge", "Ge", "Ge", "Ge", "Si", "Si", "Si", "Si", "Ge", "Ge", "Ge", "Ge", "Si", "Si", "Si", "Si", "Ge", "Ge", "Ge", "Ge", "Si", "Si", "Si", "Si", "Ge", "Ge", "Ge", "Ge", "Ge", "Ge", "Ge", "Si", "Si", "Si", "Si", "Ge", "Ge", "Ge", "Si", "Ge", "Ge", "Si", "Si", "Si", "Ti", "Ge", "Si", "Si", "Ge", "Ge", "Ge", "Ge", "Si", "Si", "Ti", "Ti", "Ti", "Ti", "Ti", "Ti", "Ti", "Ti", "Ti", "Ti", "C", "C", "C", "C", "C", "C", "C", "C", "C", "C", "Ti", "Ti", "Ti", "Ti", "Ti", "Ti", "Ti", "Ti", "Ti", "Ti", "C", "C", "C", "C", "C", "C", "C", "C", "C", "C", "Ti", "Ti", "Ti", "Ti", "Ti", "Ti", "Ti", "Ti", "Ti", "Ti", "Al", "Al", "Al", "Al", "Al", "Al", "Al", "Al", "Al", "Al", "Ti", "Ti", "Ti", "Ti", "Ti", "Ti", "Ti", "Ti", "Ti", "Ti", "C", "C", "C", "C", "C", "C", "C", "C", "C", "C"], "cartesian_positions_angstrom": [[-1.944, 5.031, -16.459], [-0.37, 2.204, -16.44], [-3.516, 2.205, -16.437], [-14.48, 5.005, -16.399], [-5.087, 5.005, -16.395], [-12.909, 2.21, -16.333], [-6.656, 2.21, -16.331], [-11.347, 4.992, -16.287], [-9.781, 2.202, -16.278], [-8.216, 4.992, -16.285], [-1.941, 3.123, -15.24], [-14.513, 3.134, -15.143], [-5.051, 3.134, -15.14], [-0.402, 0.396, -15.158], [-3.481, 0.395, -15.156], [-12.926, 0.37, -15.028], [-6.638, 0.369, -15.025], [-11.374, 3.123, -14.989], [-8.19, 3.123, -14.987], [-9.781, 0.377, -14.94], [-0.45, 4.071, -14.196], [-3.433, 4.071, -14.193], [-14.552, 1.293, -14.048], [-13.027, 4.071, -14.02], [-5.013, 1.292, -14.045], [-6.538, 4.069, -14.016], [-1.942, 1.37, -14.074], [-9.784, 4.051, -13.96], [-11.39, 1.305, -13.928], [-8.174, 1.305, -13.925], [-0.271, 2.403, -12.133], [-3.609, 2.398, -12.131], [-14.932, 4.788, -12.022], [-4.631, 4.784, -12.02], [-13.452, 2.469, -11.905], [-6.112, 2.469, -11.9], [-8.04, 4.319, -11.846], [-11.529, 4.324, -11.846], [-9.788, 2.506, -11.822], [-1.938, 4.179, -11.481], [-1.955, 1.616, -10.108], [-15.651, 0.085, -9.891], [-3.938, 0.082, -9.883], [-7.886, 5.487, -9.76], [-11.701, 5.489, -9.76], [-5.988, 1.391, -9.756], [-13.597, 1.395, -9.758], [-9.793, 1.374, -9.714], [-1.954, 2.768, -7.954], [0.01, 4.175, -7.92], [-3.918, 4.17, -7.918], [-5.891, 2.792, -7.83], [-13.704, 2.794, -7.832], [-9.796, 2.766, -7.779], [-7.852, 4.143, -7.793], [-11.738, 4.143, -7.794], [-11.771, 0.012, -5.864], [-7.828, 0.011, -5.864], [-3.902, -0.012, -5.912], [-0.015, -0.01, -5.912], [-13.74, 1.386, -5.883], [-9.798, 1.368, -5.851], [-5.856, 1.384, -5.881], [-1.957, 1.406, -5.928], [-9.802, 2.772, -3.921], [-5.881, 2.772, -3.921], [-1.96, 2.772, -3.921], [-13.722, 2.772, -3.921], [-11.762, 4.158, -3.921], [-7.841, 4.158, -3.921], [-3.921, 4.158, -3.921], [0.0, 4.158, -3.921], [-7.841, 0.0, -1.96], [-3.921, 0.0, -1.96], [0.0, 0.0, -1.96], [-11.762, 0.0, -1.96], [-9.802, 1.386, -1.96], [-5.881, 1.386, -1.96], [-1.96, 1.386, -1.96], [-13.722, 1.386, -1.96], [-5.881, 2.772, 0.0], [-1.96, 2.772, 0.0], [-13.722, 2.772, 0.0], [-9.802, 2.772, 0.0], [-7.841, 4.158, 0.0], [-3.921, 4.158, 0.0], [0.0, 4.158, 0.0], [-11.762, 4.158, 0.0], [-3.921, 0.0, 1.96], [0.0, 0.0, 1.96], [-11.762, 0.0, 1.96], [-7.841, 0.0, 1.96], [-5.881, 1.386, 1.96], [-1.96, 1.386, 1.96], [-13.722, 1.386, 1.96], [-9.802, 1.386, 1.96], [-1.96, 2.772, 3.921], [-13.722, 2.772, 3.921], [-9.802, 2.772, 3.921], [-5.881, 2.772, 3.921], [-3.921, 4.158, 3.921], [0.0, 4.158, 3.921], [-11.762, 4.158, 3.921], [-7.841, 4.158, 3.921], [-0.013, 0.002, 5.881], [-11.764, -0.016, 5.873], [-7.833, 0.001, 5.882], [-3.923, -0.004, 5.937], [-1.973, 1.404, 5.906], [-13.726, 1.359, 5.852], [-9.8, 1.359, 5.852], [-5.871, 1.403, 5.906], [-11.765, 4.086, 7.788], [-15.646, 4.14, 7.827], [-7.885, 4.141, 7.83], [-13.717, 2.724, 7.803], [-9.816, 2.724, 7.804], [-5.911, 2.816, 7.869], [-1.939, 2.816, 7.869], [-3.924, 4.193, 7.966], [-9.864, 1.287, 9.715], [-13.668, 1.287, 9.715], [-11.766, 5.393, 9.773], [-1.844, 1.428, 9.807], [-6.006, 1.434, 9.812], [-15.629, 5.474, 9.815], [-7.901, 5.477, 9.816], [-3.914, 5.467, 10.088], [-3.948, 2.04, 11.608], [-11.767, 4.139, 11.83], [-9.952, 2.355, 11.832], [-13.574, 2.353, 11.832], [-15.277, 4.251, 11.86], [-8.255, 4.262, 11.867], [-5.265, 4.563, 12.009], [-2.588, 4.559, 12.008], [-1.16, 2.169, 12.02], [-6.731, 2.156, 12.027], [-11.768, 1.046, 13.894], [-8.566, 1.04, 13.94], [-14.971, 1.043, 13.938], [-10.142, 3.811, 13.969], [-13.396, 3.811, 13.968], [-5.459, 0.993, 14.047], [-2.4, 0.993, 14.049], [-6.962, 3.797, 14.104], [-0.89, 3.801, 14.103], [-3.927, 3.748, 14.166], [-13.349, 0.124, 14.949], [-10.19, 0.122, 14.951], [-11.77, 2.868, 14.958], [-14.934, 2.859, 15.034], [-8.604, 2.858, 15.037], [-7.05, 0.103, 15.081], [-0.805, 0.105, 15.078], [-3.928, 0.076, 15.165], [-2.372, 2.835, 15.178], [-5.482, 2.834, 15.18], [-11.77, 4.73, 16.259], [-13.334, 1.937, 16.274], [-10.206, 1.936, 16.274], [-8.639, 4.73, 16.32], [-14.898, 4.732, 16.318], [-7.071, 1.922, 16.368], [-0.782, 1.924, 16.365], [-3.927, 1.907, 16.42], [-5.493, 4.722, 16.423], [-2.359, 4.722, 16.422], [-14.884, 1.019, 17.598], [-13.327, 3.798, 17.557], [-2.342, 1.008, 17.675], [-0.769, 3.791, 17.631], [-5.508, 1.007, 17.678], [-3.924, 3.784, 17.683], [-8.656, 1.017, 17.598], [-7.084, 3.79, 17.633], [-11.772, 1.024, 17.551], [-10.216, 3.797, 17.556], [-14.875, 2.868, 18.632], [-13.32, 0.093, 18.613], [-2.335, 2.86, 18.69], [-0.754, 0.086, 18.674], [-5.514, 2.859, 18.693], [-3.923, 0.082, 18.72], [-8.668, 2.868, 18.629], [-7.1, 0.085, 18.676], [-11.774, 2.87, 18.595], [-10.227, 0.092, 18.611], [-0.729, 1.942, 20.935], [-14.857, 4.703, 20.934], [-3.905, 1.949, 20.924], [-2.297, 4.698, 20.931], [-7.124, 1.948, 20.909], [-5.523, 4.698, 20.915], [-10.251, 1.942, 20.91], [-8.704, 4.703, 20.907], [-13.323, 1.939, 20.927], [-11.79, 4.704, 20.918], [-14.882, 2.861, 23.239], [-13.334, 0.083, 23.245], [-2.327, 2.863, 23.175], [-0.754, 0.086, 23.205], [-5.501, 2.87, 23.134], [-3.908, 0.086, 23.128], [-8.668, 2.865, 23.175], [-7.093, 0.087, 23.13], [-11.786, 2.861, 23.237], [-10.236, 0.087, 23.203], [-14.889, 1.009, 24.282], [-13.334, 3.782, 24.301], [-2.337, 1.01, 24.199], [-0.769, 3.786, 24.252], [-5.5, 1.015, 24.142], [-3.917, 3.792, 24.169], [-8.658, 1.012, 24.201], [-7.082, 3.793, 24.17], [-11.781, 1.01, 24.281], [-10.222, 3.787, 24.251]]}, "structure_relaxed_in_r2scan": {"lattice_angstrom": [[0.0, 5.545, 0.0], [-15.682, 0.0, 0.0], [-3.552, -0.219, 41.905]], "species": ["Ti", "Ti", "Ti", "Ti", "Ti", "Ti", "Ti", "Ti", "Ti", "Ti", "C", "C", "C", "C", "C", "C", "C", "C", "C", "C", "Ti", "Ti", "Ti", "Ti", "Ti", "Ti", "Ti", "Ti", "Ti", "Ti", "Si", "Si", "Ge", "Ge", "Si", "Si", "Ge", "Ge", "Si", "Ti", "Ge", "Si", "Si", "Si", "Si", "Ge", "Ge", "Ge", "Si", "Ge", "Ge", "Si", "Si", "Si", "Ge", "Ge", "Si", "Si", "Si", "Si", "Ge", "Ge", "Ge", "Ge", "Si", "Si", "Si", "Si", "Ge", "Ge", "Ge", "Ge", "Si", "Si", "Si", "Si", "Ge", "Ge", "Ge", "Ge", "Si", "Si", "Si", "Si", "Ge", "Ge", "Ge", "Ge", "Si", "Si", "Si", "Si", "Ge", "Ge", "Ge", "Ge", "Si", "Si", "Si", "Si", "Ge", "Ge", "Ge", "Ge", "Si", "Si", "Si", "Si", "Ge", "Ge", "Ge", "Ge", "Ge", "Ge", "Ge", "Si", "Si", "Si", "Si", "Ge", "Ge", "Ge", "Si", "Ge", "Ge", "Si", "Si", "Si", "Ti", "Ge", "Si", "Si", "Ge", "Ge", "Ge", "Ge", "Si", "Si", "Ti", "Ti", "Ti", "Ti", "Ti", "Ti", "Ti", "Ti", "Ti", "Ti", "C", "C", "C", "C", "C", "C", "C", "C", "C", "C", "Ti", "Ti", "Ti", "Ti", "Ti", "Ti", "Ti", "Ti", "Ti", "Ti", "C", "C", "C", "C", "C", "C", "C", "C", "C", "C", "Ti", "Ti", "Ti", "Ti", "Ti", "Ti", "Ti", "Ti", "Ti", "Ti", "Al", "Al", "Al", "Al", "Al", "Al", "Al", "Al", "Al", "Al", "Ti", "Ti", "Ti", "Ti", "Ti", "Ti", "Ti", "Ti", "Ti", "Ti", "C", "C", "C", "C", "C", "C", "C", "C", "C", "C"], "cartesian_positions_angstrom": [[-1.947, 4.957, -16.483], [-0.376, 2.132, -16.485], [-3.518, 2.132, -16.485], [-14.488, 4.935, -16.467], [-5.087, 4.935, -16.467], [-12.908, 2.151, -16.415], [-6.666, 2.151, -16.415], [-11.344, 4.928, -16.369], [-9.786, 2.15, -16.344], [-8.227, 4.928, -16.369], [-1.946, 3.056, -15.249], [-14.5, 3.083, -15.229], [-5.075, 3.084, -15.228], [-0.4, 0.316, -15.222], [-3.492, 0.316, -15.221], [-12.923, 0.303, -15.117], [-6.651, 0.303, -15.116], [-11.373, 3.07, -15.067], [-8.2, 3.07, -15.066], [-9.786, 0.313, -15.029], [-0.405, 3.967, -14.244], [-3.487, 3.967, -14.244], [-14.517, 1.242, -14.145], [-13.003, 4.006, -14.113], [-5.057, 1.243, -14.144], [-6.571, 4.006, -14.111], [-1.946, 1.272, -14.071], [-9.787, 4.017, -14.015], [-11.39, 1.235, -14.0], [-8.183, 1.235, -13.999], [-0.079, 2.335, -12.196], [-3.814, 2.335, -12.195], [-15.566, 5.294, -12.159], [-4.014, 5.291, -12.157], [-13.218, 2.282, -12.031], [-6.354, 2.284, -12.03], [-7.974, 4.296, -11.898], [-11.606, 4.299, -11.898], [-9.794, 2.482, -11.884], [-1.947, 3.764, -11.435], [-1.953, 1.686, -9.782], [-15.724, 0.19, -9.77], [-3.864, 0.189, -9.768], [-7.884, 5.456, -9.785], [-11.704, 5.456, -9.785], [-5.988, 1.383, -9.791], [-13.6, 1.384, -9.792], [-9.794, 1.356, -9.764], [-1.955, 2.841, -7.739], [0.023, 4.195, -7.879], [-3.933, 4.195, -7.878], [-5.904, 2.799, -7.855], [-13.69, 2.799, -7.856], [-9.796, 2.733, -7.802], [-7.871, 4.139, -7.802], [-11.722, 4.138, -7.802], [-11.762, 0.006, -5.87], [-7.835, 0.007, -5.87], [-3.931, 0.013, -5.891], [0.016, 0.013, -5.892], [-13.719, 1.404, -5.891], [-9.799, 1.366, -5.852], [-5.879, 1.403, -5.891], [-1.957, 1.389, -5.851], [-9.802, 2.772, -3.921], [-5.881, 2.772, -3.921], [-1.96, 2.772, -3.921], [-13.722, 2.772, -3.921], [-11.762, 4.158, -3.921], [-7.841, 4.158, -3.921], [-3.921, 4.158, -3.921], [0.0, 4.158, -3.921], [-7.841, 0.0, -1.96], [-3.921, 0.0, -1.96], [0.0, 0.0, -1.96], [-11.762, 0.0, -1.96], [-9.802, 1.386, -1.96], [-5.881, 1.386, -1.96], [-1.96, 1.386, -1.96], [-13.722, 1.386, -1.96], [-5.881, 2.772, 0.0], [-1.96, 2.772, 0.0], [-13.722, 2.772, 0.0], [-9.802, 2.772, 0.0], [-7.841, 4.158, 0.0], [-3.921, 4.158, 0.0], [0.0, 4.158, 0.0], [-11.762, 4.158, 0.0], [-3.921, 0.0, 1.96], [0.0, 0.0, 1.96], [-11.762, 0.0, 1.96], [-7.841, 0.0, 1.96], [-5.881, 1.386, 1.96], [-1.96, 1.386, 1.96], [-13.722, 1.386, 1.96], [-9.802, 1.386, 1.96], [-1.96, 2.772, 3.921], [-13.722, 2.772, 3.921], [-9.802, 2.772, 3.921], [-5.881, 2.772, 3.921], [-3.921, 4.158, 3.921], [0.0, 4.158, 3.921], [-11.762, 4.158, 3.921], [-7.841, 4.158, 3.921], [-0.007, 0.007, 5.876], [-11.764, -0.004, 5.86], [-7.838, 0.006, 5.876], [-3.922, 0.004, 5.925], [-1.972, 1.404, 5.909], [-13.724, 1.365, 5.848], [-9.803, 1.365, 5.848], [-5.872, 1.403, 5.908], [-11.765, 4.115, 7.776], [-15.65, 4.136, 7.807], [-7.878, 4.134, 7.807], [-13.703, 2.738, 7.791], [-9.826, 2.738, 7.792], [-5.903, 2.817, 7.869], [-1.943, 2.818, 7.869], [-3.923, 4.207, 7.952], [-9.866, 1.308, 9.7], [-13.667, 1.308, 9.7], [-11.767, 5.399, 9.775], [-1.842, 1.476, 9.857], [-6.01, 1.476, 9.859], [-15.634, 5.494, 9.759], [-7.9, 5.494, 9.758], [-3.93, 5.402, 10.111], [-3.916, 2.012, 11.612], [-11.77, 4.197, 11.865], [-9.649, 2.302, 11.846], [-13.879, 2.304, 11.845], [-15.285, 4.432, 11.88], [-8.249, 4.437, 11.88], [-5.279, 4.59, 12.007], [-2.575, 4.592, 12.006], [-0.931, 2.095, 12.026], [-6.927, 2.102, 12.023], [-11.769, 1.007, 13.884], [-8.578, 1.009, 13.952], [-14.959, 1.009, 13.951], [-10.151, 3.803, 13.927], [-13.385, 3.804, 13.927], [-5.458, 1.003, 14.031], [-2.395, 1.003, 14.03], [-6.968, 3.781, 14.074], [-0.886, 3.78, 14.072], [-3.927, 3.736, 14.135], [-13.341, 0.108, 14.957], [-10.197, 0.108, 14.957], [-11.769, 2.844, 14.936], [-14.934, 2.858, 15.027], [-8.603, 2.857, 15.028], [-7.035, 0.094, 15.072], [-0.819, 0.094, 15.071], [-3.927, 0.065, 15.138], [-2.373, 2.832, 15.147], [-5.481, 2.831, 15.146], [-11.77, 4.71, 16.243], [-13.334, 1.939, 16.257], [-10.205, 1.939, 16.256], [-8.63, 4.708, 16.304], [-14.908, 4.708, 16.305], [-7.067, 1.924, 16.348], [-0.787, 1.925, 16.348], [-3.926, 1.913, 16.402], [-5.488, 4.713, 16.395], [-2.365, 4.714, 16.394], [-14.886, 1.015, 17.586], [-13.328, 3.794, 17.553], [-2.344, 1.01, 17.663], [-0.773, 3.789, 17.629], [-5.507, 1.009, 17.662], [-3.925, 3.78, 17.675], [-8.652, 1.014, 17.586], [-7.081, 3.788, 17.63], [-11.771, 1.021, 17.542], [-10.213, 3.793, 17.551], [-14.876, 2.861, 18.633], [-13.319, 0.09, 18.604], [-2.337, 2.858, 18.693], [-0.759, 0.087, 18.669], [-5.513, 2.857, 18.693], [-3.925, 0.086, 18.71], [-8.664, 2.86, 18.63], [-7.093, 0.087, 18.668], [-11.771, 2.859, 18.595], [-10.223, 0.089, 18.602], [-0.735, 1.918, 20.914], [-14.863, 4.682, 20.91], [-3.908, 1.925, 20.906], [-2.312, 4.696, 20.912], [-7.115, 1.924, 20.892], [-5.518, 4.704, 20.901], [-10.246, 1.911, 20.888], [-8.692, 4.687, 20.886], [-13.321, 1.9, 20.904], [-11.781, 4.677, 20.895], [-14.884, 2.857, 23.193], [-13.336, 0.085, 23.203], [-2.333, 2.86, 23.135], [-0.758, 0.084, 23.166], [-5.501, 2.867, 23.11], [-3.913, 0.089, 23.109], [-8.664, 2.862, 23.133], [-7.088, 0.09, 23.109], [-11.789, 2.858, 23.191], [-10.235, 0.085, 23.163], [-14.89, 1.016, 24.244], [-13.336, 3.79, 24.26], [-2.34, 1.015, 24.171], [-0.772, 3.789, 24.207], [-5.5, 1.015, 24.129], [-3.923, 3.787, 24.142], [-8.657, 1.016, 24.171], [-7.077, 3.788, 24.142], [-11.784, 1.017, 24.243], [-10.222, 3.79, 24.208]]}}, {"contact_face": "(0001)", "contact_strains_percent": [4.3, -4.2], "area_angstrom2": 65.2, "formula": "C32Al8Ge39Si41Ti50", "electron_barrier_eV": 0.49, "hole_barrier_eV": 0.54, "interface_energy_J_per_m2": -0.95, "rough_electron_barriers_at_the_semiconductors_upper_and_lower_faces_from_the_field_in_its_middle_eV": [0.38, 0.6], "k_mesh": [6, 2, 1], "largest_force_eV_per_angstrom": 0.103, "relaxation_settled": true, "thickest_mixed_layer_angstrom": 0.9, "contact_atoms": 90, "contact_atoms_over_3.6_angstrom_from_the_semiconductors": 62, "structure_from_the_learned_potential": {"lattice_angstrom": [[0.0, 5.545, 0.0], [-11.762, 0.0, 0.0], [5.114, -2.712, 42.32]], "species": ["Ti", "Ti", "Ti", "Ti", "Ti", "Ti", "Ti", "Ti", "C", "C", "C", "C", "C", "C", "C", "C", "Ti", "Ti", "Ti", "Ti", "Ti", "Ti", "Ti", "Ti", "Si", "Ge", "Si", "Ge", "Si", "Si", "Ge", "Ti", "Ge", "Si", "Si", "Ge", "Ge", "Si", "Si", "Si", "Ge", "Ge", "Si", "Ge", "Si", "Si", "Si", "Ge", "Ge", "Ge", "Si", "Si", "Si", "Ge", "Ge", "Ge", "Si", "Si", "Si", "Ge", "Ge", "Ge", "Si", "Si", "Si", "Ge", "Ge", "Ge", "Si", "Si", "Si", "Ge", "Ge", "Ge", "Si", "Si", "Si", "Ge", "Ge", "Ge", "Si", "Si", "Si", "Ge", "Ge", "Ge", "Ge", "Ge", "Si", "Si", "Si", "Ge", "Si", "Si", "Ge", "Ge", "Ge", "Si", "Ti", "Ge", "Si", "Si", "Ge", "Si", "Ge", "Si", "Ti", "Ti", "Ti", "Ti", "Ti", "Ti", "Ti", "Ti", "C", "C", "C", "C", "C", "C", "C", "C", "Ti", "Ti", "Ti", "Ti", "Ti", "Ti", "Ti", "Ti", "C", "C", "C", "C", "C", "C", "C", "C", "Ti", "Ti", "Ti", "Ti", "Ti", "Ti", "Ti", "Ti", "Al", "Al", "Al", "Al", "Al", "Al", "Al", "Al", "Ti", "Ti", "Ti", "Ti", "Ti", "Ti", "Ti", "Ti", "C", "C", "C", "C", "C", "C", "C", "C"], "cartesian_positions_angstrom": [[-1.948, 4.948, -16.549], [-0.475, 2.115, -16.524], [-3.421, 2.115, -16.525], [-10.758, 4.93, -16.511], [-4.9, 4.929, -16.512], [-9.286, 2.142, -16.481], [-6.373, 2.141, -16.482], [-7.829, 4.902, -16.459], [-1.947, 3.022, -15.277], [-10.768, 3.076, -15.248], [-4.888, 3.075, -15.248], [-0.491, 0.314, -15.237], [-3.402, 0.313, -15.238], [-9.286, 0.278, -15.154], [-6.37, 0.278, -15.155], [-7.828, 3.061, -15.111], [-0.519, 3.984, -14.24], [-3.375, 3.982, -14.24], [-10.772, 1.253, -14.124], [-4.884, 1.251, -14.125], [-6.295, 4.002, -14.071], [-9.362, 4.003, -14.071], [-7.828, 1.215, -14.024], [-1.948, 1.247, -14.028], [-0.138, 2.448, -12.157], [-11.545, 5.221, -12.145], [-3.751, 2.442, -12.158], [-4.101, 5.224, -12.148], [-9.414, 2.287, -11.981], [-6.237, 2.287, -11.981], [-7.827, 4.315, -11.887], [-1.945, 3.917, -11.321], [-1.957, 1.61, -9.922], [-0.025, 0.129, -9.796], [-3.885, 0.126, -9.798], [-5.972, 1.348, -9.773], [-9.699, 1.352, -9.772], [-7.837, 5.412, -9.754], [-9.789, 2.764, -7.848], [-5.883, 2.762, -7.849], [-11.746, 4.162, -7.889], [-3.923, 4.161, -7.891], [-1.955, 2.799, -7.85], [-7.835, 4.114, -7.78], [-0.003, -0.007, -5.9], [-7.84, 0.016, -5.87], [-3.914, -0.008, -5.901], [-1.957, 1.392, -5.889], [-9.813, 1.384, -5.881], [-5.862, 1.384, -5.881], [-9.802, 2.772, -3.921], [-5.881, 2.772, -3.921], [-1.96, 2.772, -3.921], [0.0, 4.158, -3.921], [-7.841, 4.158, -3.921], [-3.921, 4.158, -3.921], [-7.841, 0.0, -1.96], [-3.921, 0.0, -1.96], [0.0, 0.0, -1.96], [-9.802, 1.386, -1.96], [-5.881, 1.386, -1.96], [-1.96, 1.386, -1.96], [-5.881, 2.772, 0.0], [-1.96, 2.772, 0.0], [-9.802, 2.772, 0.0], [-7.841, 4.158, 0.0], [-3.921, 4.158, 0.0], [0.0, 4.158, 0.0], [-3.921, 0.0, 1.96], [0.0, 0.0, 1.96], [-7.841, 0.0, 1.96], [-5.881, 1.386, 1.96], [-1.96, 1.386, 1.96], [-9.802, 1.386, 1.96], [-1.96, 2.772, 3.921], [-9.802, 2.772, 3.921], [-5.881, 2.772, 3.921], [-3.921, 4.158, 3.921], [0.0, 4.158, 3.921], [-7.841, 4.158, 3.921], [0.0, -0.024, 5.918], [-7.86, -0.001, 5.885], [-3.912, 0.014, 5.862], [-1.941, 1.39, 5.891], [-9.822, 1.391, 5.905], [-5.886, 1.359, 5.854], [-3.943, 4.144, 7.784], [-7.813, 4.103, 7.808], [-5.87, 2.743, 7.795], [-1.981, 2.81, 7.839], [-9.819, 2.794, 7.879], [-0.026, 4.198, 7.951], [-3.951, 5.529, 9.712], [-7.729, 5.451, 9.774], [-5.852, 1.408, 9.758], [-2.084, 1.48, 9.802], [-9.597, 1.436, 9.84], [-0.076, 0.158, 9.904], [-9.986, 5.079, 11.714], [-4.062, 4.493, 11.85], [-5.437, 2.352, 11.929], [-2.706, 2.335, 11.985], [-7.323, 4.668, 11.984], [-9.041, 2.416, 12.0], [-0.836, 4.954, 12.083], [-11.475, 2.507, 12.152], [-7.179, 1.29, 13.98], [-5.676, 4.048, 14.004], [-4.168, 1.267, 14.007], [-2.649, 4.074, 14.055], [-1.215, 1.334, 14.081], [-8.652, 4.053, 14.125], [-10.107, 1.308, 14.147], [-11.495, 4.087, 14.226], [-5.671, 0.348, 15.076], [-4.178, 3.114, 15.105], [-7.132, 3.104, 15.119], [-2.71, 0.358, 15.135], [-8.597, 0.364, 15.179], [-1.244, 3.14, 15.218], [-11.549, 0.388, 15.259], [-10.064, 3.128, 15.279], [-4.195, 4.969, 16.417], [-5.655, 2.19, 16.413], [-7.116, 4.98, 16.439], [-2.731, 2.204, 16.455], [-8.578, 2.192, 16.483], [-1.263, 4.999, 16.501], [-10.055, 5.004, 16.526], [-11.547, 2.206, 16.527], [-7.113, 1.277, 17.754], [-5.654, 4.048, 17.731], [-10.061, 1.29, 17.809], [-8.583, 4.059, 17.782], [-1.263, 1.289, 17.795], [-11.543, 4.068, 17.81], [-4.195, 1.277, 17.738], [-2.733, 4.057, 17.761], [-7.111, 3.112, 18.83], [-5.651, 0.332, 18.82], [-10.06, 3.125, 18.868], [-8.579, 0.344, 18.858], [-1.265, 3.124, 18.859], [-11.547, 0.351, 18.879], [-4.197, 3.109, 18.821], [-2.738, 0.342, 18.842], [-8.584, 2.174, 21.138], [-7.109, 4.944, 21.136], [-11.554, 2.178, 21.15], [-10.067, 4.954, 21.149], [-2.731, 2.166, 21.146], [-1.267, 4.946, 21.153], [-5.644, 2.163, 21.133], [-4.189, 4.936, 21.141], [-7.114, 3.115, 23.418], [-5.645, 0.344, 23.441], [-10.076, 3.116, 23.417], [-8.594, 0.35, 23.43], [-1.258, 3.111, 23.452], [-11.548, 0.345, 23.441], [-4.176, 3.11, 23.452], [-2.718, 0.339, 23.458], [-7.118, 1.287, 24.495], [-5.643, 4.053, 24.509], [-10.072, 1.287, 24.494], [-8.595, 4.051, 24.482], [-1.254, 1.278, 24.532], [-11.549, 4.053, 24.508], [-4.179, 1.278, 24.532], [-2.717, 4.047, 24.54]]}, "structure_relaxed_in_r2scan": {"lattice_angstrom": [[0.0, 5.545, 0.0], [-11.762, 0.0, 0.0], [5.117, -2.714, 42.287]], "species": ["Ti", "Ti", "Ti", "Ti", "Ti", "Ti", "Ti", "Ti", "C", "C", "C", "C", "C", "C", "C", "C", "Ti", "Ti", "Ti", "Ti", "Ti", "Ti", "Ti", "Ti", "Si", "Ge", "Si", "Ge", "Si", "Si", "Ge", "Ti", "Ge", "Si", "Si", "Ge", "Ge", "Si", "Si", "Si", "Ge", "Ge", "Si", "Ge", "Si", "Si", "Si", "Ge", "Ge", "Ge", "Si", "Si", "Si", "Ge", "Ge", "Ge", "Si", "Si", "Si", "Ge", "Ge", "Ge", "Si", "Si", "Si", "Ge", "Ge", "Ge", "Si", "Si", "Si", "Ge", "Ge", "Ge", "Si", "Si", "Si", "Ge", "Ge", "Ge", "Si", "Si", "Si", "Ge", "Ge", "Ge", "Ge", "Ge", "Si", "Si", "Si", "Ge", "Si", "Si", "Ge", "Ge", "Ge", "Si", "Ti", "Ge", "Si", "Si", "Ge", "Si", "Ge", "Si", "Ti", "Ti", "Ti", "Ti", "Ti", "Ti", "Ti", "Ti", "C", "C", "C", "C", "C", "C", "C", "C", "Ti", "Ti", "Ti", "Ti", "Ti", "Ti", "Ti", "Ti", "C", "C", "C", "C", "C", "C", "C", "C", "Ti", "Ti", "Ti", "Ti", "Ti", "Ti", "Ti", "Ti", "Al", "Al", "Al", "Al", "Al", "Al", "Al", "Al", "Ti", "Ti", "Ti", "Ti", "Ti", "Ti", "Ti", "Ti", "C", "C", "C", "C", "C", "C", "C", "C"], "cartesian_positions_angstrom": [[-1.958, 4.858, -16.555], [-0.482, 2.041, -16.551], [-3.434, 2.041, -16.551], [-10.771, 4.846, -16.543], [-4.907, 4.846, -16.543], [-9.296, 2.064, -16.516], [-6.381, 2.064, -16.516], [-7.839, 4.824, -16.504], [-1.958, 2.958, -15.302], [-10.775, 2.991, -15.288], [-4.902, 2.991, -15.289], [-0.499, 0.232, -15.263], [-3.417, 0.231, -15.263], [-9.301, 0.196, -15.212], [-6.377, 0.196, -15.213], [-7.839, 2.984, -15.181], [-0.505, 3.891, -14.263], [-3.411, 3.892, -14.264], [-10.771, 1.164, -14.163], [-4.907, 1.163, -14.163], [-6.323, 3.923, -14.129], [-9.354, 3.923, -14.13], [-7.839, 1.127, -14.088], [-1.958, 1.185, -14.094], [-0.13, 2.322, -12.217], [-11.645, 5.177, -12.164], [-3.787, 2.323, -12.216], [-4.035, 5.174, -12.163], [-9.253, 2.185, -12.048], [-6.426, 2.186, -12.048], [-7.84, 4.34, -11.936], [-1.958, 3.74, -11.351], [-1.961, 1.603, -9.81], [-0.028, 0.134, -9.785], [-3.893, 0.134, -9.785], [-5.981, 1.357, -9.789], [-9.701, 1.357, -9.789], [-7.841, 5.405, -9.76], [-9.791, 2.766, -7.85], [-5.891, 2.766, -7.85], [-11.754, 4.162, -7.883], [-3.928, 4.162, -7.883], [-1.96, 2.79, -7.765], [-7.841, 4.117, -7.777], [0.005, -0.005, -5.895], [-7.841, 0.018, -5.87], [-3.926, -0.005, -5.894], [-1.96, 1.377, -5.848], [-9.812, 1.388, -5.884], [-5.87, 1.388, -5.884], [-9.802, 2.772, -3.921], [-5.881, 2.772, -3.921], [-1.96, 2.772, -3.921], [0.0, 4.158, -3.921], [-7.841, 4.158, -3.921], [-3.921, 4.158, -3.921], [-7.841, 0.0, -1.96], [-3.921, 0.0, -1.96], [0.0, 0.0, -1.96], [-9.802, 1.386, -1.96], [-5.881, 1.386, -1.96], [-1.96, 1.386, -1.96], [-5.881, 2.772, 0.0], [-1.96, 2.772, 0.0], [-9.802, 2.772, 0.0], [-7.841, 4.158, 0.0], [-3.921, 4.158, 0.0], [0.0, 4.158, 0.0], [-3.921, 0.0, 1.96], [0.0, 0.0, 1.96], [-7.841, 0.0, 1.96], [-5.881, 1.386, 1.96], [-1.96, 1.386, 1.96], [-9.802, 1.386, 1.96], [-1.96, 2.772, 3.921], [-9.802, 2.772, 3.921], [-5.881, 2.772, 3.921], [-3.921, 4.158, 3.921], [0.0, 4.158, 3.921], [-7.841, 4.158, 3.921], [0.005, -0.019, 5.915], [-7.853, -0.001, 5.88], [-3.909, 0.018, 5.856], [-1.94, 1.394, 5.891], [-9.815, 1.388, 5.892], [-5.881, 1.357, 5.845], [-3.943, 4.15, 7.768], [-7.8, 4.111, 7.805], [-5.86, 2.748, 7.771], [-1.987, 2.811, 7.837], [-9.796, 2.786, 7.864], [-0.013, 4.188, 7.944], [-3.989, 5.513, 9.704], [-7.752, 5.496, 9.745], [-5.865, 1.437, 9.746], [-2.136, 1.478, 9.802], [-9.691, 1.425, 9.852], [-0.086, 0.195, 9.849], [-9.963, 4.474, 11.44], [-4.075, 4.511, 11.874], [-5.387, 2.315, 11.947], [-2.825, 2.307, 11.988], [-7.478, 4.991, 12.077], [-8.918, 2.052, 12.065], [-0.502, 5.284, 12.165], [-11.446, 2.373, 12.135], [-7.145, 1.22, 14.006], [-5.687, 3.99, 14.008], [-4.176, 1.195, 14.03], [-2.663, 4.004, 14.067], [-1.245, 1.295, 14.087], [-8.642, 3.917, 14.068], [-10.119, 1.155, 14.129], [-11.515, 3.965, 14.191], [-5.666, 0.268, 15.099], [-4.18, 3.055, 15.108], [-7.132, 3.037, 15.124], [-2.717, 0.28, 15.136], [-8.602, 0.252, 15.151], [-1.253, 3.071, 15.222], [-11.561, 0.277, 15.235], [-10.072, 3.0, 15.222], [-4.197, 4.887, 16.411], [-5.656, 2.121, 16.404], [-7.125, 4.884, 16.418], [-2.734, 2.131, 16.444], [-8.589, 2.101, 16.449], [-1.263, 4.914, 16.476], [-10.068, 4.888, 16.484], [-11.552, 2.113, 16.495], [-7.12, 1.198, 17.724], [-5.661, 3.977, 17.714], [-10.066, 1.198, 17.775], [-8.593, 3.97, 17.748], [-1.265, 1.209, 17.766], [-11.545, 3.978, 17.781], [-4.198, 1.204, 17.719], [-2.734, 3.981, 17.748], [-7.119, 3.028, 18.804], [-5.658, 0.259, 18.797], [-10.063, 3.037, 18.836], [-8.586, 0.264, 18.82], [-1.268, 3.042, 18.835], [-11.548, 0.267, 18.843], [-4.203, 3.03, 18.803], [-2.738, 0.262, 18.82], [-8.586, 2.05, 21.097], [-7.118, 4.817, 21.091], [-11.557, 2.052, 21.106], [-10.072, 4.828, 21.102], [-2.729, 2.039, 21.104], [-1.263, 4.819, 21.108], [-5.659, 2.036, 21.091], [-4.195, 4.806, 21.095], [-7.123, 3.038, 23.366], [-5.649, 0.263, 23.379], [-10.079, 3.038, 23.366], [-8.601, 0.271, 23.371], [-1.259, 3.033, 23.388], [-11.554, 0.264, 23.379], [-4.186, 3.032, 23.388], [-2.723, 0.256, 23.395], [-7.13, 1.207, 24.436], [-5.652, 3.976, 24.451], [-10.074, 1.207, 24.436], [-8.602, 3.979, 24.431], [-1.255, 1.204, 24.465], [-11.552, 3.975, 24.451], [-4.188, 1.205, 24.465], [-2.722, 3.972, 24.471]]}}, {"contact_face": "(0001)", "contact_strains_percent": [1.7, -4.7], "area_angstrom2": 87.0, "formula": "C66Al22Ge50Si50Ti102", "electron_barrier_eV": 0.38, "hole_barrier_eV": 0.65, "interface_energy_J_per_m2": -0.64, "depth_of_the_deepest_atom_whose_bonding_differs_from_the_bulks_angstrom": 3.9, "k_mesh": [4, 2, 1], "largest_force_eV_per_angstrom": 0.115, "relaxation_settled": true, "thickest_mixed_layer_angstrom": 0.7, "contact_atoms": 190, "contact_atoms_over_3.6_angstrom_from_the_semiconductors": 151, "structure_from_the_learned_potential": {"lattice_angstrom": [[7.841, 0.0, 0.0], [0.0, 11.089, 0.0], [-4.225, -0.798, 50.354]], "species": ["Ti", "Ti", "Ti", "Ti", "Ti", "Ti", "Ti", "Ti", "Ti", "Ti", "Ti", "C", "C", "C", "C", "C", "C", "C", "C", "C", "C", "C", "Ti", "Ti", "Ti", "Ti", "Ti", "Ti", "Ti", "Ti", "Ti", "Ti", "Ti", "Si", "Ge", "Si", "Ge", "Si", "Si", "Si", "Ge", "Ge", "Ge", "Ti", "Si", "Ge", "Si", "Si", "Ge", "Si", "Ge", "Ge", "Ge", "Si", "Si", "Si", "Si", "Ge", "Ge", "Ge", "Ge", "Si", "Si", "Si", "Si", "Si", "Ge", "Ge", "Ge", "Ge", "Si", "Si", "Si", "Si", "Ge", "Ge", "Ge", "Ge", "Si", "Si", "Si", "Si", "Ge", "Ge", "Ge", "Ge", "Si", "Si", "Si", "Si", "Ge", "Ge", "Ge", "Ge", "Si", "Si", "Si", "Si", "Ge", "Ge", "Ge", "Ge", "Si", "Si", "Si", "Si", "Ge", "Ge", "Ge", "Ge", "Ge", "Ge", "Si", "Si", "Ge", "Si", "Ge", "Si", "Si", "Ge", "Si", "Ge", "Ge", "Si", "Ge", "Si", "Ti", "Ti", "Ge", "Ge", "Ge", "Ge", "Si", "Si", "Si", "Si", "Ti", "Ti", "Ti", "Ti", "Ti", "Ti", "Ti", "Ti", "Ti", "Ti", "Ti", "C", "C", "C", "C", "C", "C", "C", "C", "C", "C", "C", "Ti", "Ti", "Ti", "Ti", "Ti", "Ti", "Ti", "Ti", "Ti", "Ti", "Ti", "C", "C", "C", "C", "C", "C", "C", "C", "C", "C", "C", "Ti", "Ti", "Ti", "Ti", "Ti", "Ti", "Ti", "Ti", "Ti", "Ti", "Ti", "Al", "Al", "Al", "Al", "Al", "Al", "Al", "Al", "Al", "Al", "Al", "Ti", "Ti", "Ti", "Ti", "Ti", "Ti", "Ti", "Ti", "Ti", "Ti", "Ti", "C", "C", "C", "C", "C", "C", "C", "C", "C", "C", "C", "Ti", "Ti", "Ti", "Ti", "Ti", "Ti", "Ti", "Ti", "Ti", "Ti", "Ti", "C", "C", "C", "C", "C", "C", "C", "C", "C", "C", "C", "Ti", "Ti", "Ti", "Ti", "Ti", "Ti", "Ti", "Ti", "Ti", "Ti", "Ti", "Al", "Al", "Al", "Al", "Al", "Al", "Al", "Al", "Al", "Al", "Al", "Ti", "Ti", "Ti", "Ti", "Ti", "Ti", "Ti", "Ti", "Ti", "Ti", "Ti", "C", "C", "C", "C", "C", "C", "C", "C", "C", "C", "C"], "cartesian_positions_angstrom": [[3.978, 2.938, -15.035], [1.823, 4.974, -15.031], [4.692, 6.004, -15.039], [6.123, 0.941, -15.026], [6.84, 3.963, -15.033], [2.555, 8.015, -15.025], [1.136, 1.937, -15.011], [3.262, -0.067, -14.998], [8.265, 10.022, -15.026], [7.528, 6.988, -15.018], [5.389, 9.007, -15.006], [3.486, 4.64, -13.774], [5.657, 2.597, -13.72], [2.804, 1.581, -13.684], [1.354, 6.65, -13.732], [7.058, 8.669, -13.72], [4.926, 10.702, -13.698], [7.813, 0.614, -13.713], [2.079, 9.698, -13.699], [6.366, 5.661, -13.723], [4.221, 7.685, -13.693], [8.505, 3.615, -13.696], [3.039, 6.334, -12.647], [4.481, 1.287, -12.559], [2.36, 3.276, -12.625], [5.165, 4.312, -12.72], [0.913, 8.334, -12.655], [6.628, 10.37, -12.668], [7.338, 2.273, -12.593], [1.617, 0.246, -12.515], [8.031, 5.294, -12.56], [5.885, 7.333, -12.535], [3.726, 9.365, -12.536], [2.379, 7.844, -10.485], [1.605, 1.886, -10.357], [4.541, 5.59, -10.595], [6.069, 1.324, -10.176], [7.766, 10.68, -10.265], [3.539, 0.02, -10.301], [7.823, 7.249, -10.646], [2.204, 4.852, -10.58], [5.47, 9.37, -10.63], [6.596, 3.88, -10.656], [4.067, 3.031, -9.948], [8.052, 5.311, -9.478], [3.846, 9.964, -7.935], [5.854, 2.627, -7.879], [1.922, 2.627, -7.953], [5.768, 7.228, -9.476], [2.082, 8.355, -8.112], [7.931, 9.72, -7.982], [3.908, 4.138, -7.77], [7.826, 4.002, -7.562], [0.02, -0.042, -5.942], [0.042, 5.593, -5.82], [3.878, 0.029, -5.862], [3.915, 5.565, -5.876], [5.891, 6.945, -5.843], [5.874, 1.323, -5.868], [1.996, 7.003, -6.006], [1.939, 1.375, -5.885], [5.83, 8.581, -7.608], [1.96, 2.772, -3.921], [1.96, 8.317, -3.921], [5.881, 2.772, -3.921], [5.881, 8.317, -3.921], [0.0, 9.703, -3.921], [0.0, 4.158, -3.921], [3.921, 9.703, -3.921], [3.921, 4.158, -3.921], [3.921, 5.545, -1.96], [3.921, 0.0, -1.96], [0.0, 5.545, -1.96], [0.0, 0.0, -1.96], [1.96, 1.386, -1.96], [1.96, 6.931, -1.96], [5.881, 1.386, -1.96], [5.881, 6.931, -1.96], [5.881, 8.317, 0.0], [5.881, 2.772, 0.0], [1.96, 8.317, 0.0], [1.96, 2.772, 0.0], [3.921, 4.158, 0.0], [3.921, 9.703, 0.0], [0.0, 4.158, 0.0], [0.0, 9.703, 0.0], [0.0, 0.0, 1.96], [0.0, 5.545, 1.96], [3.921, 0.0, 1.96], [3.921, 5.545, 1.96], [5.881, 6.931, 1.96], [5.881, 1.386, 1.96], [1.96, 6.931, 1.96], [1.96, 1.386, 1.96], [1.96, 2.772, 3.921], [1.96, 8.317, 3.921], [5.881, 2.772, 3.921], [5.881, 8.317, 3.921], [0.0, 9.703, 3.921], [0.0, 4.158, 3.921], [3.921, 9.703, 3.921], [3.921, 4.158, 3.921], [3.912, 5.582, 5.858], [3.93, -0.025, 5.904], [-0.002, 5.546, 5.884], [-0.015, -0.017, 5.896], [1.962, 1.336, 5.854], [1.947, 6.956, 5.901], [5.876, 1.375, 5.881], [5.887, 6.95, 5.897], [3.911, 4.113, 7.75], [7.839, 4.112, 7.817], [1.952, 2.744, 7.784], [1.954, 8.352, 7.867], [-0.009, 9.723, 7.891], [5.878, 8.34, 7.867], [3.919, 9.726, 7.907], [5.869, 2.75, 7.849], [3.935, 5.428, 9.723], [5.926, 6.83, 9.722], [0.048, 5.466, 9.768], [1.881, 6.991, 9.829], [2.048, 1.504, 9.808], [7.748, 11.108, 9.877], [5.868, 1.475, 9.872], [3.961, 11.026, 9.964], [3.803, 6.996, 11.647], [1.691, 11.105, 11.816], [4.248, 4.341, 11.869], [0.271, 4.41, 11.888], [3.831, 9.57, 11.937], [7.007, 10.081, 11.954], [2.243, 2.8, 11.948], [6.13, 2.639, 11.978], [6.482, 7.536, 11.976], [1.259, 8.285, 12.003], [2.154, 4.82, 13.999], [5.637, 8.912, 14.026], [4.972, 5.925, 14.04], [4.253, 2.808, 14.064], [0.018, 6.858, 14.06], [6.409, 0.82, 14.079], [2.815, 7.909, 14.104], [0.697, 9.896, 14.154], [1.401, 1.791, 14.152], [3.492, 10.905, 14.164], [7.075, 3.826, 14.17], [3.802, 4.51, 15.158], [1.677, 6.508, 15.162], [6.644, 5.539, 15.168], [5.219, 10.578, 15.188], [7.34, 8.534, 15.186], [0.945, 3.522, 15.187], [4.511, 7.553, 15.198], [3.072, 1.508, 15.235], [0.204, 0.484, 15.244], [5.916, 2.488, 15.244], [2.369, 9.567, 15.264], [3.328, 6.19, 16.475], [6.178, 7.21, 16.484], [0.481, 5.2, 16.484], [4.747, 1.164, 16.508], [5.446, 4.19, 16.498], [2.613, 3.194, 16.501], [6.876, 10.224, 16.512], [1.181, 8.2, 16.508], [4.048, 9.221, 16.516], [7.587, 2.164, 16.529], [1.88, 0.151, 16.549], [3.562, 10.901, 17.834], [0.707, 9.888, 17.828], [5.705, 8.881, 17.821], [4.274, 2.843, 17.823], [1.422, 1.836, 17.831], [6.411, 0.821, 17.83], [4.989, 5.864, 17.806], [2.138, 4.858, 17.807], [7.125, 3.852, 17.816], [2.854, 7.873, 17.812], [-0.0, 6.866, 17.808], [5.243, 10.567, 18.92], [2.39, 9.555, 18.918], [7.382, 8.548, 18.915], [5.953, 2.511, 18.918], [3.104, 1.502, 18.917], [0.248, 0.488, 18.926], [6.668, 5.531, 18.903], [3.816, 4.528, 18.909], [0.964, 3.521, 18.909], [4.531, 7.542, 18.909], [1.682, 6.537, 18.905], [4.784, 1.174, 21.218], [1.931, 0.162, 21.22], [6.921, 10.241, 21.219], [5.495, 4.201, 21.215], [2.645, 3.195, 21.216], [7.634, 2.185, 21.218], [6.208, 7.217, 21.215], [3.357, 6.213, 21.214], [0.506, 5.207, 21.214], [4.069, 9.231, 21.218], [1.219, 8.224, 21.217], [5.241, 10.573, 23.519], [2.39, 9.565, 23.519], [7.38, 8.557, 23.519], [5.954, 2.51, 23.518], [3.103, 1.501, 23.518], [0.252, 0.493, 23.518], [6.668, 5.533, 23.519], [3.816, 4.526, 23.519], [0.965, 3.518, 23.518], [4.529, 7.549, 23.519], [1.678, 6.541, 23.519], [3.563, 10.904, 24.612], [0.712, 9.896, 24.612], [5.702, 8.888, 24.612], [4.276, 2.84, 24.612], [1.425, 1.832, 24.611], [6.414, 0.824, 24.612], [4.989, 5.864, 24.612], [2.138, 4.856, 24.612], [7.128, 3.848, 24.612], [2.851, 7.88, 24.612], [-0.001, 6.872, 24.612], [4.746, 1.161, 25.921], [1.895, 0.153, 25.92], [6.885, 10.234, 25.921], [5.459, 4.185, 25.921], [2.608, 3.177, 25.921], [7.598, 2.169, 25.921], [6.172, 7.209, 25.921], [3.321, 6.201, 25.921], [0.47, 5.193, 25.921], [4.034, 9.226, 25.921], [1.182, 8.218, 25.921], [5.217, 10.569, 27.229], [2.366, 9.561, 27.229], [7.356, 8.553, 27.229], [5.93, 2.504, 27.23], [3.079, 1.496, 27.23], [0.227, 0.488, 27.229], [6.643, 5.528, 27.23], [3.792, 4.52, 27.23], [0.94, 3.512, 27.23], [4.504, 7.545, 27.229], [1.653, 6.536, 27.23], [3.537, 10.901, 28.325], [0.685, 9.893, 28.324], [5.675, 8.885, 28.324], [4.25, 2.836, 28.325], [1.398, 1.828, 28.325], [6.388, 0.82, 28.325], [4.962, 5.86, 28.325], [2.111, 4.852, 28.325], [7.101, 3.844, 28.325], [2.824, 7.877, 28.324], [-0.027, 6.869, 28.325], [4.707, 1.144, 30.627], [1.856, 0.138, 30.628], [6.846, 10.218, 30.628], [5.42, 4.171, 30.626], [2.568, 3.161, 30.627], [7.559, 2.154, 30.628], [6.132, 7.197, 30.626], [3.28, 6.189, 30.626], [0.428, 5.179, 30.626], [3.995, 9.212, 30.627], [1.142, 8.205, 30.627], [3.535, 10.891, 32.926], [0.681, 9.883, 32.932], [5.671, 8.877, 32.927], [4.246, 2.823, 32.926], [1.397, 1.818, 32.928], [6.385, 0.807, 32.929], [4.955, 5.854, 32.925], [2.103, 4.843, 32.923], [7.097, 3.836, 32.927], [2.818, 7.87, 32.929], [-0.036, 6.862, 32.924], [5.215, 10.559, 34.026], [2.362, 9.552, 34.023], [7.349, 8.547, 34.028], [5.926, 2.491, 34.02], [3.079, 1.484, 34.025], [0.225, 0.474, 34.024], [6.634, 5.524, 34.019], [3.781, 4.511, 34.015], [0.936, 3.503, 34.021], [4.499, 7.538, 34.021], [1.644, 6.534, 34.019]]}, "structure_relaxed_in_r2scan": {"lattice_angstrom": [[7.841, 0.0, 0.0], [0.0, 11.089, 0.0], [-4.211, -0.772, 50.288]], "species": ["Ti", "Ti", "Ti", "Ti", "Ti", "Ti", "Ti", "Ti", "Ti", "Ti", "Ti", "C", "C", "C", "C", "C", "C", "C", "C", "C", "C", "C", "Ti", "Ti", "Ti", "Ti", "Ti", "Ti", "Ti", "Ti", "Ti", "Ti", "Ti", "Si", "Ge", "Si", "Ge", "Si", "Si", "Si", "Ge", "Ge", "Ge", "Ti", "Si", "Ge", "Si", "Si", "Ge", "Si", "Ge", "Ge", "Ge", "Si", "Si", "Si", "Si", "Ge", "Ge", "Ge", "Ge", "Si", "Si", "Si", "Si", "Si", "Ge", "Ge", "Ge", "Ge", "Si", "Si", "Si", "Si", "Ge", "Ge", "Ge", "Ge", "Si", "Si", "Si", "Si", "Ge", "Ge", "Ge", "Ge", "Si", "Si", "Si", "Si", "Ge", "Ge", "Ge", "Ge", "Si", "Si", "Si", "Si", "Ge", "Ge", "Ge", "Ge", "Si", "Si", "Si", "Si", "Ge", "Ge", "Ge", "Ge", "Ge", "Ge", "Si", "Si", "Ge", "Si", "Ge", "Si", "Si", "Ge", "Si", "Ge", "Ge", "Si", "Ge", "Si", "Ti", "Ti", "Ge", "Ge", "Ge", "Ge", "Si", "Si", "Si", "Si", "Ti", "Ti", "Ti", "Ti", "Ti", "Ti", "Ti", "Ti", "Ti", "Ti", "Ti", "C", "C", "C", "C", "C", "C", "C", "C", "C", "C", "C", "Ti", "Ti", "Ti", "Ti", "Ti", "Ti", "Ti", "Ti", "Ti", "Ti", "Ti", "C", "C", "C", "C", "C", "C", "C", "C", "C", "C", "C", "Ti", "Ti", "Ti", "Ti", "Ti", "Ti", "Ti", "Ti", "Ti", "Ti", "Ti", "Al", "Al", "Al", "Al", "Al", "Al", "Al", "Al", "Al", "Al", "Al", "Ti", "Ti", "Ti", "Ti", "Ti", "Ti", "Ti", "Ti", "Ti", "Ti", "Ti", "C", "C", "C", "C", "C", "C", "C", "C", "C", "C", "C", "Ti", "Ti", "Ti", "Ti", "Ti", "Ti", "Ti", "Ti", "Ti", "Ti", "Ti", "C", "C", "C", "C", "C", "C", "C", "C", "C", "C", "C", "Ti", "Ti", "Ti", "Ti", "Ti", "Ti", "Ti", "Ti", "Ti", "Ti", "Ti", "Al", "Al", "Al", "Al", "Al", "Al", "Al", "Al", "Al", "Al", "Al", "Ti", "Ti", "Ti", "Ti", "Ti", "Ti", "Ti", "Ti", "Ti", "Ti", "Ti", "C", "C", "C", "C", "C", "C", "C", "C", "C", "C", "C"], "cartesian_positions_angstrom": [[3.968, 2.923, -15.019], [1.82, 4.954, -15.023], [4.678, 5.97, -15.03], [6.112, 0.918, -15.005], [6.828, 3.941, -15.022], [2.539, 7.989, -15.01], [1.123, 1.916, -14.989], [3.252, -0.086, -14.978], [8.255, 10.003, -15.007], [7.523, 6.966, -15.015], [5.378, 8.981, -14.996], [3.475, 4.622, -13.768], [5.649, 2.578, -13.715], [2.789, 1.563, -13.673], [1.342, 6.637, -13.734], [7.048, 8.648, -13.734], [4.914, 10.679, -13.704], [7.805, 0.584, -13.702], [2.062, 9.669, -13.696], [6.349, 5.63, -13.742], [4.204, 7.658, -13.698], [8.486, 3.593, -13.697], [3.02, 6.31, -12.641], [4.472, 1.282, -12.545], [2.35, 3.269, -12.633], [5.154, 4.282, -12.716], [0.888, 8.313, -12.646], [6.61, 10.334, -12.68], [7.322, 2.248, -12.59], [1.618, 0.215, -12.495], [8.019, 5.277, -12.592], [5.873, 7.281, -12.588], [3.716, 9.338, -12.552], [2.337, 7.874, -10.511], [1.628, 1.872, -10.358], [4.549, 5.578, -10.613], [6.059, 1.338, -10.136], [7.714, 10.629, -10.275], [3.517, -0.135, -10.318], [7.762, 7.228, -10.635], [2.211, 4.848, -10.593], [5.462, 9.313, -10.665], [6.616, 3.878, -10.676], [4.057, 3.048, -9.969], [8.065, 5.295, -9.488], [3.817, 9.969, -7.923], [5.873, 2.646, -7.878], [1.958, 2.667, -7.948], [5.694, 7.215, -9.441], [2.073, 8.332, -8.104], [7.926, 9.72, -7.984], [3.952, 4.165, -7.787], [7.842, 4.024, -7.557], [0.03, -0.033, -5.935], [0.041, 5.604, -5.809], [3.882, 0.043, -5.848], [3.927, 5.562, -5.868], [5.885, 6.956, -5.84], [5.886, 1.335, -5.88], [2.005, 6.993, -6.004], [1.944, 1.392, -5.9], [5.821, 8.59, -7.599], [1.96, 2.772, -3.921], [1.96, 8.317, -3.921], [5.881, 2.772, -3.921], [5.881, 8.317, -3.921], [0.0, 9.703, -3.921], [0.0, 4.158, -3.921], [3.921, 9.703, -3.921], [3.921, 4.158, -3.921], [3.921, 5.545, -1.96], [3.921, 0.0, -1.96], [0.0, 5.545, -1.96], [0.0, 0.0, -1.96], [1.96, 1.386, -1.96], [1.96, 6.931, -1.96], [5.881, 1.386, -1.96], [5.881, 6.931, -1.96], [5.881, 8.317, 0.0], [5.881, 2.772, 0.0], [1.96, 8.317, 0.0], [1.96, 2.772, 0.0], [3.921, 4.158, 0.0], [3.921, 9.703, 0.0], [0.0, 4.158, 0.0], [0.0, 9.703, 0.0], [0.0, 0.0, 1.96], [0.0, 5.545, 1.96], [3.921, 0.0, 1.96], [3.921, 5.545, 1.96], [5.881, 6.931, 1.96], [5.881, 1.386, 1.96], [1.96, 6.931, 1.96], [1.96, 1.386, 1.96], [1.96, 2.772, 3.921], [1.96, 8.317, 3.921], [5.881, 2.772, 3.921], [5.881, 8.317, 3.921], [0.0, 9.703, 3.921], [0.0, 4.158, 3.921], [3.921, 9.703, 3.921], [3.921, 4.158, 3.921], [3.915, 5.582, 5.863], [3.93, -0.018, 5.902], [-0.003, 5.551, 5.887], [-0.017, 0.0, 5.893], [1.962, 1.348, 5.86], [1.949, 6.96, 5.905], [5.869, 1.391, 5.89], [5.885, 6.957, 5.909], [3.898, 4.13, 7.765], [7.832, 4.123, 7.821], [1.943, 2.754, 7.792], [1.958, 8.375, 7.862], [-0.004, 9.749, 7.888], [5.887, 8.358, 7.878], [3.926, 9.749, 7.914], [5.862, 2.761, 7.868], [3.928, 5.464, 9.726], [5.911, 6.861, 9.744], [0.033, 5.491, 9.763], [1.842, 7.039, 9.832], [2.058, 1.535, 9.828], [7.74, 11.081, 9.899], [5.875, 1.46, 9.896], [3.95, 11.05, 9.954], [3.754, 6.961, 11.702], [1.712, 11.172, 11.836], [4.245, 4.346, 11.918], [0.269, 4.555, 11.939], [3.848, 9.544, 11.914], [7.054, 9.974, 11.958], [2.236, 2.796, 12.003], [6.118, 2.615, 12.016], [6.386, 7.374, 12.056], [1.318, 8.212, 12.035], [2.163, 4.818, 14.035], [5.657, 8.888, 14.057], [4.977, 5.898, 14.067], [4.242, 2.798, 14.112], [0.028, 6.835, 14.064], [6.395, 0.822, 14.102], [2.818, 7.896, 14.122], [0.697, 9.899, 14.154], [1.395, 1.778, 14.165], [3.502, 10.912, 14.157], [7.084, 3.81, 14.171], [3.8, 4.493, 15.193], [1.68, 6.502, 15.182], [6.656, 5.516, 15.182], [5.222, 10.574, 15.191], [7.355, 8.526, 15.187], [0.945, 3.509, 15.204], [4.52, 7.539, 15.2], [3.07, 1.496, 15.249], [0.206, 0.471, 15.245], [5.92, 2.478, 15.255], [2.38, 9.57, 15.249], [3.333, 6.19, 16.486], [6.185, 7.206, 16.481], [0.482, 5.186, 16.489], [4.749, 1.148, 16.514], [5.453, 4.176, 16.504], [2.607, 3.176, 16.513], [6.878, 10.209, 16.507], [1.183, 8.197, 16.508], [4.042, 9.217, 16.509], [7.588, 2.152, 16.532], [1.884, 0.14, 16.55], [3.559, 10.891, 17.827], [0.704, 9.877, 17.816], [5.701, 8.874, 17.808], [4.27, 2.832, 17.822], [1.417, 1.823, 17.824], [6.407, 0.808, 17.823], [4.99, 5.855, 17.799], [2.137, 4.849, 17.804], [7.122, 3.84, 17.816], [2.85, 7.864, 17.802], [-0.002, 6.859, 17.798], [5.239, 10.554, 18.908], [2.388, 9.543, 18.913], [7.383, 8.536, 18.904], [5.951, 2.496, 18.914], [3.101, 1.489, 18.916], [0.246, 0.472, 18.92], [6.671, 5.523, 18.894], [3.814, 4.516, 18.902], [0.964, 3.509, 18.906], [4.531, 7.533, 18.9], [1.683, 6.531, 18.898], [4.821, 1.163, 21.207], [1.967, 0.152, 21.208], [6.955, 10.228, 21.205], [5.532, 4.191, 21.204], [2.682, 3.183, 21.206], [7.669, 2.172, 21.207], [6.242, 7.206, 21.204], [3.393, 6.207, 21.204], [0.542, 5.2, 21.202], [4.104, 9.221, 21.205], [1.252, 8.216, 21.206], [5.244, 10.564, 23.505], [2.392, 9.556, 23.505], [7.381, 8.547, 23.505], [5.956, 2.5, 23.505], [3.105, 1.492, 23.504], [0.253, 0.483, 23.504], [6.669, 5.523, 23.504], [3.818, 4.517, 23.504], [0.966, 3.508, 23.504], [4.53, 7.54, 23.505], [1.679, 6.531, 23.505], [3.559, 10.898, 24.598], [0.708, 9.89, 24.598], [5.698, 8.882, 24.598], [4.272, 2.834, 24.598], [1.421, 1.826, 24.597], [6.41, 0.818, 24.598], [4.986, 5.858, 24.598], [2.134, 4.85, 24.598], [7.124, 3.842, 24.599], [2.847, 7.874, 24.599], [-0.004, 6.866, 24.598], [4.747, 1.156, 25.899], [1.895, 0.147, 25.899], [6.885, 10.228, 25.899], [5.459, 4.179, 25.899], [2.608, 3.172, 25.899], [7.598, 2.163, 25.899], [6.172, 7.204, 25.899], [3.321, 6.196, 25.9], [0.469, 5.187, 25.899], [4.034, 9.22, 25.899], [1.182, 8.212, 25.9], [5.22, 10.566, 27.201], [2.369, 9.557, 27.2], [7.359, 8.549, 27.201], [5.934, 2.5, 27.201], [3.082, 1.492, 27.201], [0.231, 0.484, 27.2], [6.647, 5.525, 27.201], [3.795, 4.517, 27.201], [0.944, 3.509, 27.201], [4.508, 7.541, 27.201], [1.657, 6.533, 27.201], [3.537, 10.899, 28.293], [0.686, 9.892, 28.293], [5.677, 8.884, 28.294], [4.25, 2.834, 28.294], [1.398, 1.826, 28.294], [6.389, 0.819, 28.294], [4.963, 5.859, 28.293], [2.112, 4.851, 28.294], [7.101, 3.842, 28.294], [2.825, 7.876, 28.294], [-0.027, 6.868, 28.294], [4.676, 1.143, 30.591], [1.822, 0.138, 30.59], [6.816, 10.223, 30.593], [5.389, 4.171, 30.589], [2.534, 3.16, 30.591], [7.524, 2.151, 30.591], [6.1, 7.196, 30.59], [3.246, 6.188, 30.587], [0.394, 5.178, 30.588], [3.963, 9.216, 30.59], [1.108, 8.208, 30.59], [3.544, 10.901, 32.883], [0.684, 9.894, 32.89], [5.682, 8.891, 32.884], [4.26, 2.831, 32.88], [1.403, 1.825, 32.882], [6.392, 0.814, 32.889], [4.964, 5.862, 32.874], [2.111, 4.855, 32.871], [7.102, 3.844, 32.873], [2.824, 7.882, 32.881], [-0.031, 6.872, 32.876], [5.225, 10.566, 33.987], [2.371, 9.561, 33.973], [7.355, 8.551, 33.983], [5.936, 2.499, 33.98], [3.089, 1.49, 33.98], [0.236, 0.482, 33.989], [6.643, 5.53, 33.971], [3.792, 4.517, 33.965], [0.944, 3.509, 33.97], [4.506, 7.545, 33.971], [1.655, 6.54, 33.969]]}}], "notes_on_the_results": {"notes": ["a negative interface energy may mean that the two crystals gain by reacting, or may come from where a free chemical potential was put in its range. The barrier is that of the arrangements found, and another search could give a different one", "the search could add or remove atoms at the chemical potentials given, as if from a reservoir, and the interface energy includes what that gained; had the two crystals been their only source, with pure elements left over, the same cells would give 1.30 J/m², or less if those elements reacted in turn"]}, "run_times": ["structure search with the learned potential PET-MAD, 3 runs (170 to 290 atoms): 1,322 to 1,872 s each on 16 vCPUs (AMD EPYC).", "r²SCAN relaxation in our DFT code, 2 runs (170 to 218 atoms): 690 to 829 s each on 16 vCPUs (Intel Xeon).", "r²SCAN single point in our DFT code (218 atoms): 1,004 s on 60 vCPUs (Intel Xeon).", "r²SCAN single point in our DFT code (170 atoms): 186 s on 16 vCPUs (Intel Xeon).", "r²SCAN relaxation in our DFT code (290 atoms): 340 s on 60 vCPUs (AMD EPYC).", "r²SCAN single point in our DFT code (290 atoms): 219 s on 60 vCPUs (AMD EPYC)."]}